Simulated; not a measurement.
{"formula": "Sc2O2S", "space_group": "P-3m1", "property": "phonon spectrum", "method": {"name": "harmonic phonons by finite displacements in r²SCAN", "program": "The DFT code for the forces and phonopy 4.13 for the interpolation, with our own scripts for the force constants and sums", "known_error": "In our tests of r²SCAN on insulators without moments, the highest optical frequency at Γ, without any longitudinal shift, was typically 1.3% from the measured one (91 crystals) and the entropy at 298 K 1.2% (62), with nine in ten within about 6 and 4%, but one soft polar mode was 30% too low."}, "notes": ["The force constants are from frozen waves at 8 distinct wavevectors, on a superlattice that is at least 12 Å across.", "The LO–TO splitting is from Born charges and ε∞ found by perturbation theory with r²SCAN.", "The optical frequencies at Γ are without the shift of the longitudinal modes.", "The sums over the modes are given whether or not the crystal survives to each temperature, and leave out anharmonicity and thermal expansion.", "An instability between the calculated wavevectors could be missed, as could a weak one to a uniform strain.", "The Debye temperature is that of a Debye spectrum with the same mean frequency, and can lie far from the usual one, which rests on the sound waves.", "The dispersion's lines are in the reciprocal axes of the conventional cell, and run from Γ up to the wave that doubles the primitive cell. A point with * is interpolated, which is least sure for the lowest branches, and can make a real mode imaginary. At ζ = 0 the longitudinal modes have their shift for that direction.", "The remaining notes are on the crystal's structure and ground state.", "The gap in r²SCAN is typically 20 to 30% too narrow, by our tests."], "structure": {"cell": {"a": 3.531, "c": 6.257}, "sites": [["Sc", "2d", "1/3", "2/3", 0.2866], ["O", "2d", "1/3", "2/3", 0.6294], ["S", "1a", 0, 0, 0]], "relaxed_in": "r²SCAN", "starting_structure": "a calculated one from the Alexandria database"}, "values": {"has_imaginary_modes": false, "highest_frequency_cm-1": 627, "optical_frequencies_at_gamma_cm-1": [197, 197, 212, 212, 273, 346, 409, 409, 470, 481, 481, 521], "highest_longitudinal_frequency_at_gamma_cm-1": 627, "frequencies_at_zone_boundary_cm-1": {"A": [108, 108, 146, 146, 191, 225, 225, 227, 413, 417, 417, 475, 475, 522, 627], "L": [156, 174, 217, 226, 232, 241, 281, 333, 364, 381, 394, 406, 492, 551, 575], "M": [168, 204, 205, 218, 242, 248, 267, 335, 345, 360, 391, 414, 492, 546, 589]}, "dispersion_cm-1": {"(ζ, 0, 0)": {"ζ = 0": [0, 0, 0, 197, 197, 212, 244, 273, 346, 409, 470, 481, 481, 521, 608], "ζ = 1/8*": [59, 66, 109, 201, 215, 222, 249, 271, 337, 404, 431, 482, 504, 515, 611], "ζ = 1/4": [109, 127, 202, 208, 225, 250, 265, 276, 322, 385, 394, 470, 487, 538, 608], "ζ = 3/8*": [149, 177, 209, 228, 237, 258, 262, 315, 336, 366, 377, 437, 492, 548, 595], "ζ = 1/2": [168, 204, 205, 218, 242, 248, 267, 335, 345, 360, 391, 414, 492, 546, 589]}, "(ζ, ζ, 0)": {"ζ = 0": [0, 0, 0, 197, 197, 212, 244, 273, 346, 409, 470, 481, 481, 521, 608], "ζ = 1/6*": [124, 148, 216, 226, 227, 252, 261, 288, 317, 379, 393, 452, 490, 546, 601], "ζ = 1/4": [169, 187, 213, 234, 258, 263, 281, 324, 327, 361, 375, 411, 504, 558, 574], "ζ = 1/3*": [183, 203, 203, 246, 246, 267, 311, 336, 336, 356, 378, 378, 516, 558, 558], "ζ = 1/2": [168, 204, 205, 218, 242, 248, 267, 335, 345, 360, 391, 414, 492, 546, 589]}, "(0, 0, ζ)": {"ζ = 0": [0, 0, 0, 197, 197, 212, 212, 346, 375, 409, 409, 481, 481, 521, 627], "ζ = 1/8*": [33, 33, 54, 189, 189, 216, 216, 328, 386, 410, 410, 480, 480, 522, 627], "ζ = 1/4*": [65, 65, 107, 175, 175, 221, 221, 295, 401, 413, 413, 478, 478, 522, 627], "ζ = 3/8*": [93, 93, 157, 157, 157, 224, 224, 257, 410, 416, 416, 476, 476, 522, 627], "ζ = 1/2": [108, 108, 146, 146, 191, 225, 225, 227, 413, 417, 417, 475, 475, 522, 627]}}, "density_of_states": {"bin_width_cm-1": 40, "percent_of_modes": [0, 1, 2, 4, 10, 15, 16, 4, 9, 12, 5, 3, 7, 6, 6, 2]}, "mean_frequency_cm-1": 330, "mean_frequency_by_element_cm-1": {"Sc": 263, "O": 436, "S": 250}, "debye_temperature_of_the_mean_frequency_K": 633, "widest_gap_cm-1": 0, "zero_point_energy_meV_per_atom": 61.3, "vibrational_free_energy_meV_per_atom": {"50 K": 61, "100 K": 60, "200 K": 53, "298 K": 38, "600 K": -46, "1000 K": -214}, "vibrational_entropy_J_per_K_mol_atoms": {"50 K": 0.5, "100 K": 3.2, "200 K": 11.2, "298 K": 18.4, "600 K": 33.8, "1000 K": 46.1}, "isochoric_heat_capacity_J_per_K_mol_atoms": {"50 K": 1.5, "100 K": 7.2, "200 K": 16.0, "298 K": 20.0, "600 K": 23.5, "1000 K": 24.4}, "isochoric_specific_heat_at_298_K_J_per_g_K": 0.648, "mean_on_site_force_constant_N_per_m": {"Sc": 211, "O": 193, "S": 127}, "rms_displacement_along_one_axis_at_298_K_Å": {"Sc": 0.065, "O": 0.071, "S": 0.072}, "rms_displacement_along_one_axis_at_0_K_Å": {"Sc": 0.041, "O": 0.053, "S": 0.048}, "rms_displacement_by_axis_at_298_K_Å": {"Sc": {"c": 0.066, "perpendicular to c": 0.064}, "O": {"c": 0.069, "perpendicular to c": 0.073}, "S": {"c": 0.069, "perpendicular to c": 0.073}}}, "measured": ["Measured on Sc2O2S (hexagonal, P63/mmc): standard entropy 90.8 J/(mol K) (298 K)."], "ground_state": {"method": "r²SCAN", "program": "dft", "energy_above_hull_meV_per_atom": 7, "magnetic_order": "none"}, "notes_on_the_results": {"notes": ["The zone's boundary is listed only where a wave doubles the cell. The softest mode there has 77% of its kinetic energy on Sc and 23% on O, and moves the atoms mostly perpendicular to c.", "The spectrum has no gap wider than 6 cm⁻¹.", "The remaining notes are on the crystal's structure and ground state.", "The crystal lies 7 meV per atom above another structure of this formula, a measured one (COD 1537470) in space group P6_3/mmc."]}, "run_times": {"this_property": ["r²SCAN single point, 7 runs (5 atoms, 576 k-points): 11 to 35 s each on 4 vCPUs (Intel Xeon), summing to 3.5 min.", "r²SCAN single point, 34 runs: from 8 s (10 atoms, 288 k-points) to 28 s (20 atoms, 144 k-points) on 16 vCPUs, summing to 9.1 min.", "r²SCAN DFPT permittivity and Born charges with their ground state (5 atoms, 196 k-points, further k-points of its own for the field's response): 21 s on 4 vCPUs (Intel Xeon).", "phonopy, phonon spectrum and thermal properties from given force constants (5 atoms): 2 s on 4 vCPUs (AMD EPYC).", "phonopy, phonon density of states from given force constants (5 atoms): 2 s on 4 vCPUs (AMD EPYC).", "phonopy, phonon dispersion from given force constants (5 atoms): 2 s on 4 vCPUs (AMD EPYC).", "Together these used 2.7 vCPU-hours."]}}